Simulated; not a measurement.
{"formula": "TiV2Mo3B4", "space_group": "Amm2", "property": "electric field gradients and quadrupole couplings", "method": {"name": "r²SCAN", "program": "dft", "known_error": "In our tests on 74 crystals, 83 quadrupole couplings of various elements lay typically 10% from the measured ones, and within 25% four times in five, though small ones can be far off."}, "notes": ["The gradients are for atoms at rest. Vzz is the tensor's principal value of largest size. A coupling is the size of eQVzz/h, for the isotope's tabulated quadrupole moment Q (Stone, IAEA, INDC(NDS)-0833, 2021). A site's number counts its element's sites in the structure's order."], "caution": "Some of these results are doubtful; see the notes after them.", "structure": {"cell": {"a": 3.127, "b": 8.264, "c": 8.345}, "sites": [["Ti", "2a", 0, 0, 0], ["V", "4e", 0.5, 0.2498, 0.0719], ["Mo", "2a", 0, 0, 0.6419], ["Mo", "4d", 0, 0.1786, 0.3226], ["B", "2b", 0.5, 0, 0.2095], ["B", "2b", 0.5, 0, 0.4323], ["B", "4e", 0.5, 0.111, 0.8228]], "relaxed_in": "r²SCAN", "starting_structure": "a calculated one, made by putting other elements into a structure from the Materials Project or the Crystallography Open Database and relaxing it with the learned potential PET-OMat"}, "values": {"sites": {"Ti": {"Vzz_1e21_V_per_m2": -1.21, "asymmetry": 0.31, "isotope": "49Ti", "quadrupole_coupling_size_MHz": 7.25, "highest_NQR_line_MHz": 1.54}, "V": {"Vzz_1e21_V_per_m2": 0.1, "asymmetry": 0.92, "isotope": "51V", "quadrupole_coupling_size_MHz": 0.122, "highest_NQR_line_MHz": 0.024}, "Mo1": {"Vzz_1e21_V_per_m2": 3.37, "asymmetry": 0.18, "isotope": "95Mo", "quadrupole_coupling_size_MHz": 1.79, "highest_NQR_line_MHz": 0.534}, "Mo2": {"Vzz_1e21_V_per_m2": -3.32, "asymmetry": 1.0, "isotope": "95Mo", "quadrupole_coupling_size_MHz": 1.76, "highest_NQR_line_MHz": 0.467}, "B1": {"Vzz_1e21_V_per_m2": -0.15, "asymmetry": 0.94, "Vzz_axis": "along b", "isotope": "11B", "quadrupole_coupling_size_MHz": 0.145, "highest_NQR_line_MHz": 0.082}, "B2": {"Vzz_1e21_V_per_m2": -0.11, "asymmetry": 0.45, "Vzz_axis": "along b", "isotope": "11B", "quadrupole_coupling_size_MHz": 0.106, "highest_NQR_line_MHz": 0.055}, "B3": {"Vzz_1e21_V_per_m2": -0.15, "asymmetry": 0.29, "Vzz_axis": "at 77° to its shortest bond (to B)", "isotope": "11B", "quadrupole_coupling_size_MHz": 0.151, "highest_NQR_line_MHz": 0.076}}}, "ground_state": {"method": "r²SCAN", "program": "dft", "energy_above_hull_meV_per_atom": 2, "magnetic_order": "none"}, "notes_on_the_results": {"notes": ["By Löwdin's projections, B1's p orbital along the axis of Vzz holds 0.95 electrons, and the two across it 0.89 each on average; B2's p orbital along the axis of Vzz holds 0.93 electrons, and the two across it 0.88 each on average; B3's p orbital along the axis of Vzz holds 0.95 electrons, and the two across it 0.89 each on average. These counts move charge from anions to cations, so they compare only between sites with like neighbours, and to about 0.03 electron. In our tests an imbalance of under 0.2 electron followed the gradient poorly.", "At Ti, V, Mo1 and Mo2, a coarser mesh of k-points may change the gradient by up to a quarter, or by 0.04 × 10²¹ V/m² where it is small.", "Where the asymmetry is near 1, Vzz's sign and axis say little."]}, "run_times": {"this_property": ["r²SCAN single point with electric field gradients, 2 runs (10 atoms): 15 s (1,728 k-points) and 29 s (3,528 k-points) on 16 vCPUs (AMD EPYC).", "r²SCAN single point (10 atoms, 800 k-points): 42 s on 4 vCPUs (AMD EPYC).", "Together these used 15 vCPU-minutes."]}}